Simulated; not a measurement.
{"formula": "Ag2MgSiSe3S", "space_group": "Cm", "property": "point defect", "of": {"defect": "F on Se's site", "site": ["Se", "4b", 0.1082, 0.2273, 0.7121]}, "method": {"name": "r²SCAN supercell at one k-point, searched from several starting structures in PBEsol, corrected for its size, and set against HSE06's band edges", "program": "VASP 6.6.1, with our DFT code for the band edges and the permittivity, and pydefect 0.10.1 for the correction", "known_error": "Twenty donors' levels were 0.15 eV from measured ones on average, but the seven deeper than 0.1 eV were 0.4 off and the worst 1.4; formation energies were 0.5 eV off for Schottky and Frenkel pairs, nearly all in halides, and a like calculation of neutral oxygen vacancies was 0.8 eV off."}, "notes": ["Charges from +1 to −1 were calculated, in a supercell of 48 atoms whose images lie 10.8 Å apart. There, at one mean-value k-point, away from Γ, VASP relaxed twelve defect structures with PBEsol, and then, with r²SCAN, the best at each charge that the defect held. A relaxation stops, often at its first step in the second functional, once it is predicted to gain under 4 meV more in the first or 8 meV in the second, and that gain is counted. One that runs out of steps may have up to 50 meV left. The size correction (after Kumagai and Oba) uses a static permittivity of 8.3 to 8.6 by axis. Of two sites it is on the one that is lowest at a charge of +1, by 0.14 eV in PBEsol. Its other charges were started only there, and on another site its levels may differ.", "Only the nearest neighbours are listed, so longer bonds may be left out.", "The remaining notes are on the crystal's structure and ground state.", "r²SCAN puts Cu's and Ag's filled d levels too high, so such a compound's gap is typically 0.6 to 1.1 eV too narrow, and can close."], "caution": "Some of these results are doubtful; see the notes after them.", "values": {"host_band_gap_eV": 1.9, "stable_charges": [1, -1], "transition_levels": [{"charges": "+1/-1", "above_valence_band_eV": 1.48, "below_conduction_band_eV": 0.42}], "formation_energy_with_fermi_level_at_valence_band_top_eV": {"+1": 0.76, "0": 2.53, "-1": 3.73}, "formation_energy_with_fermi_level_in_mid_gap_eV": 1.71, "growth_for_these_energies": {"favours_the_defect": "most", "chemical_potentials_from_elements_at_0_K_eV": {"F": -4.52, "Se": -0.54}, "in_equilibrium_with": ["the phases into which the crystal would decompose, in its place", "elemental Ag", "solid Ag₈SiSe₆ from Alexandria", "solid Mg₂SiSe₄ from the Materials Project", "solid SiSe₂ (structure by analogy)", "solid MgF₂ from the Materials Project"]}, "capture_of_a_carrier": {"charge_before": -1, "captures": "hole", "zero_phonon_line_eV": 1.2, "relaxation_energy_eV": 0.69, "mean_phonon_energy_meV": 15, "huang_rhys_factor": 45.2, "classical_barrier_to_nonradiative_capture_eV": 0.09, "emission_peak_if_radiative_eV": 0.51, "emission_width_at_300_K_eV": 0.45}}, "structure": {"cell": {"a": 7.998, "b": 8.095, "c": 7.183, "beta": 123.52}, "sites": [["Ag", "4b", 0, 0.2327, 0], ["Mg", "2a", 0.4898, 0, 0.482], ["Si", "2a", 1.0006, 0, 0.4858], ["Se", "2a", 0.6573, 0, 0.2548], ["Se", "4b", 0.1082, 0.2273, 0.7121], ["S", "2a", 0.1167, 0, 0.2787]], "relaxed_in": "r²SCAN", "starting_structure": "a calculated one from the Open Quantum Materials Database"}, "ground_state": {"method": "r²SCAN", "program": "our DFT code", "energy_above_hull_meV_per_atom": 54, "magnetic_order": "none"}, "notes_on_the_results": {"notes": ["Aligned by the mean electrostatic potential, HSE06's valence-band top lies 0.41 eV below r²SCAN's, and its conduction-band bottom 0.16 eV above r²SCAN's, whose gap is 1.34 eV with the supercell's settings. Unless it is said below, a deep level stays put while those edges move, so its depth changes by that edge's shift.", "The level (+1/−1) takes more than one electron at once (negative U), and there the charge 0 lies 0.29 eV higher.", "At a charge of +1, it has 1 Si at 1.72 Å and 1 Mg at 2.11 Å, where Se had 1 Si at 2.29 Å, 1 Mg at 2.60 Å and 2 Ag at 2.65 Å (of which 2 Ag are now 4.14 to 4.20 Å away), and lies 1.0 Å off the site, and 2 Ag atoms have moved 0.8 Å away from the defect's site. At a charge of −1, it has 1 Mg at 1.83 Å and 2 Ag at 2.47 to 2.62 Å, where Se had 1 Si at 2.29 Å, 1 Mg at 2.60 Å and 2 Ag at 2.65 Å (of which 1 Si is now 3.39 Å away), and lies 1.3 Å off the site, and one Mg atom has moved 0.8 Å towards the defect's site.", "These energies put the crystal 54 meV per atom above its competing phases of other formulas, so it is taken as level with them, which narrows the chemical potentials' range or fixes them.", "At a charge of −1 the defect can capture a hole from the valence-band top, which frees 1.20 eV. The atoms then move, by 7.5 amu^½ Å in mass-weighted distance, and give 0.69 eV to phonons, so the emission peaks at 0.51 eV. Of that relaxation, 0.07 eV is the correction for the cell's size, mostly for the ions' polarisation beyond it. The motion and its forces are only those within the cell. By the forces that set off that motion, the phonons' mean energy is 15 meV, and so the Huang–Rhys factor is 45. That makes the band 0.24 eV wide at half its height in the cold, and 0.45 eV at 300 K. The two states' parabolas cross 0.09 eV up, which is the classical barrier to capture without light. Any error in HSE06's gap passes into these energies. This capture is at the level (0/−1), 1.20 eV above the valence-band top and 0.71 eV below the conduction-band bottom. That isn't among the levels above, since the state at a charge of 0 misses being stable by 0.29 eV where it comes nearest. In that state, with one unpaired electron and 43% of the atoms' spin on one Si, it has 1 Mg at 1.83 Å and 2 Ag at 2.52 to 2.65 Å, where Se had 1 Si at 2.29 Å, 1 Mg at 2.60 Å and 2 Ag at 2.65 Å (of which 1 Si is now 3.46 Å away), and lies 1.1 Å off the site. Stiff modes rule the phonons' mean energy, so the Huang–Rhys factor is a lower bound. In our tests in GaN, this method's emission peaks were 0.15 to 0.9 eV too low.", "F₂ is taken as no richer than at 1000 K and 1 bar, and all else is at 0 K. No growth is in equilibrium with so unstable a crystal. Its own atoms' chemical potentials are on average 0.05 eV higher than those that are used, and one element's may be many times that, which would shift the formation energies, but not the levels."]}, "run_times": {"this_property": ["Our DFT code, r²SCAN single point (8 atoms, 60 k-points): 12 s on 4 vCPUs (AMD EPYC).", "Our DFT code, HSE06 single point with band energies (8 atoms, 75 k-points, bands at 1 k-point): 1.7 min on 16 vCPUs (AMD EPYC).", "Our DFT code, r²SCAN single point with band energies (8 atoms, 100 k-points, bands at 4 k-points): 18 s on 4 vCPUs (AMD EPYC).", "Our DFT code, r²SCAN DFPT Γ-point phonons, permittivity and Born charges with their ground state (8 atoms, 128 k-points, further k-points of its own for the field's response): 88 s on 16 vCPUs (AMD EPYC).", "pydefect, finite-size charge corrections, 15 runs: 2 to 4 s each on 4 vCPUs (AMD EPYC), summing to 45 s.", "Its runs, timed or not, include those on the perfect crystal, and any on an element, but not those behind its hull of competing phases."]}}